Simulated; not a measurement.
{"formula": "NiAsSe", "space_group": "P2_13", "property": "phonon spectrum", "method": {"name": "harmonic phonons by finite displacements in r²SCAN", "program": "The DFT code for the forces and phonopy 4.13 for the interpolation, with our own scripts for the force constants and sums", "known_error": "In our tests on crystals that r²SCAN makes metals without moments, the entropy at 298 K was typically 2% from the measured one and at worst 13% too low (13 crystals), the highest optical frequency at Γ, without any longitudinal shift, typically 4% and at worst 14% (14), and the zone's boundary wasn't tested."}, "notes": ["The force constants are from frozen waves at 4 distinct wavevectors, on a superlattice that is at least 11 Å across.", "The electrons are smeared by 0.15 eV, which weakens any anomaly that comes from the Fermi surface.", "The sums over the modes are given whether or not the crystal survives to each temperature, and leave out anharmonicity, thermal expansion and the electrons' part.", "The k-points can move a metal's low modes far: in our tests a denser mesh raised one by half in one metal, and made a large imaginary one real in another.", "An instability that the Fermi surface causes between the calculated wavevectors could be missed, as could a weak one to a uniform strain.", "The Debye temperature is that of a Debye spectrum with the same mean frequency, and can lie far from the usual one, which rests on the sound waves.", "The dispersion's lines are in the reciprocal axes of the conventional cell, and run from Γ up to the wave that doubles the primitive cell. A point with * is interpolated, which is least sure for the lowest branches, and can make a real mode imaginary."], "values": {"has_imaginary_modes": false, "highest_frequency_cm-1": 246, "optical_frequencies_at_gamma_cm-1": [108, 108, 108, 116, 131, 131, 163, 163, 166, 166, 166, 170, 170, 170, 199, 199, 199, 208, 208, 208, 209, 217, 228, 228, 228, 230, 230, 239, 239, 239, 246, 246, 246], "frequencies_at_zone_boundary_cm-1": {"X": [71, 71, 76, 76, 125, 125, 137, 137, 140, 140, 145, 145, 151, 151, 152, 152, 175, 175, 204, 204, 211, 211, 219, 219, 222, 222, 226, 226, 231, 231, 238, 238, 241, 241, 243, 243], "M": [101, 101, 103, 103, 116, 116, 119, 119, 136, 136, 142, 142, 159, 159, 167, 167, 172, 172, 178, 178, 217, 217, 218, 218, 228, 228, 231, 231, 235, 235, 235, 235, 239, 239, 241, 241], "R": [118, 118, 118, 118, 125, 125, 125, 125, 140, 140, 140, 140, 142, 142, 142, 142, 190, 190, 190, 190, 204, 204, 204, 204, 228, 228, 228, 228, 238, 238, 238, 238, 241, 241, 241, 241]}, "dispersion_cm-1": {"(ζ, 0, 0)": {"ζ = 0": [0, 0, 0, 108, 108, 108, 116, 131, 131, 163, 163, 166, 166, 166, 170, 170, 170, 199, 199, 199, 208, 208, 208, 209, 217, 228, 228, 228, 230, 230, 239, 239, 239, 246, 246, 246], "ζ = 1/4*": [37, 40, 73, 97, 107, 112, 122, 131, 134, 147, 157, 157, 159, 160, 165, 171, 175, 183, 200, 202, 210, 212, 213, 215, 221, 224, 224, 228, 232, 232, 237, 240, 241, 243, 243, 245], "ζ = 1/2": [71, 71, 76, 76, 125, 125, 137, 137, 140, 140, 145, 145, 151, 151, 152, 152, 175, 175, 204, 204, 211, 211, 219, 219, 222, 222, 226, 226, 231, 231, 238, 238, 241, 241, 243, 243]}, "(ζ, ζ, 0)": {"ζ = 0": [0, 0, 0, 108, 108, 108, 116, 131, 131, 163, 163, 166, 166, 166, 170, 170, 170, 199, 199, 199, 208, 208, 208, 209, 217, 228, 228, 228, 230, 230, 239, 239, 239, 246, 246, 246], "ζ = 1/4*": [54, 62, 96, 103, 109, 112, 121, 124, 137, 142, 144, 152, 154, 157, 166, 169, 177, 185, 188, 203, 210, 214, 214, 218, 221, 226, 227, 229, 231, 233, 237, 238, 240, 241, 242, 244], "ζ = 1/2": [101, 101, 103, 103, 116, 116, 119, 119, 136, 136, 142, 142, 159, 159, 167, 167, 172, 172, 178, 178, 217, 217, 218, 218, 228, 228, 231, 231, 235, 235, 235, 235, 239, 239, 241, 241]}, "(ζ, ζ, ζ)": {"ζ = 0": [0, 0, 0, 108, 108, 108, 116, 131, 131, 163, 163, 166, 166, 166, 170, 170, 170, 199, 199, 199, 208, 208, 208, 209, 217, 228, 228, 228, 230, 230, 239, 239, 239, 246, 246, 246], "ζ = 1/4*": [72, 72, 110, 112, 113, 114, 122, 126, 129, 141, 141, 142, 154, 154, 162, 170, 172, 189, 191, 192, 212, 213, 213, 217, 224, 228, 228, 229, 232, 235, 237, 237, 239, 240, 242, 243], "ζ = 1/2": [118, 118, 118, 118, 125, 125, 125, 125, 140, 140, 140, 140, 142, 142, 142, 142, 190, 190, 190, 190, 204, 204, 204, 204, 228, 228, 228, 228, 238, 238, 238, 238, 241, 241, 241, 241]}}, "density_of_states": {"bin_width_cm-1": 20, "percent_of_modes": [0, 0, 1, 2, 4, 8, 12, 13, 9, 5, 13, 25, 8]}, "mean_frequency_cm-1": 179, "mean_frequency_by_element_cm-1": {"Ni": 196, "As": 174, "Se": 167}, "debye_temperature_of_the_mean_frequency_K": 343, "widest_gap_cm-1": 0, "zero_point_energy_meV_per_atom": 33.3, "vibrational_free_energy_meV_per_atom": {"50 K": 33, "100 K": 30, "200 K": 14, "298 K": -13, "600 K": -138, "1000 K": -364}, "vibrational_entropy_J_per_K_mol_atoms": {"50 K": 2.0, "100 K": 8.8, "200 K": 21.8, "298 K": 30.8, "600 K": 47.6, "1000 K": 60.2}, "isochoric_heat_capacity_J_per_K_mol_atoms": {"50 K": 5.3, "100 K": 14.8, "200 K": 21.6, "298 K": 23.3, "600 K": 24.5, "1000 K": 24.8}, "isochoric_specific_heat_at_298_K_J_per_g_K": 0.329, "mean_on_site_force_constant_N_per_m": {"Ni": 141, "As": 147, "Se": 141}, "rms_displacement_along_one_axis_at_298_K_Å": {"Ni": 0.073, "As": 0.073, "Se": 0.072}, "rms_displacement_along_one_axis_at_0_K_Å": {"Ni": 0.041, "As": 0.039, "Se": 0.038}}, "structure": {"cell": {"a": 5.843}, "sites": [["Ni", "4a", 0.0041, 0.0041, 0.0041], ["As", "4a", 0.6218, 0.6218, 0.6218], ["Se", "4a", 0.3795, 0.3795, 0.3795]], "relaxed_in": "r²SCAN", "starting_structure": "a measured one from the Crystallography Open Database"}, "ground_state": {"method": "r²SCAN", "program": "dft", "energy_above_hull_meV_per_atom": 0, "magnetic_order": "none"}, "notes_on_the_results": {"notes": ["The zone's boundary is listed only where a wave doubles the cell. The softest mode there has 38% of its kinetic energy on As, 37% on Se and 25% on Ni, and moves the atoms mostly across the wavevector.", "The spectrum has no gap wider than 6 cm⁻¹."]}, "run_times": {"this_property": ["r²SCAN single point (12 atoms, 432 k-points): 21 s on 4 vCPUs (AMD EPYC).", "r²SCAN single point, 27 runs: from 34 s (12 atoms, 432 k-points) to 1.9 min (24 atoms, 216 k-points) on 16 vCPUs, summing to 36 min.", "phonopy, phonon spectrum and thermal properties from given force constants (12 atoms): 2 s on 4 vCPUs (AMD EPYC).", "phonopy, phonon density of states from given force constants (12 atoms): 1 s on 4 vCPUs (AMD EPYC).", "phonopy, phonon dispersion from given force constants (12 atoms): 1 s on 4 vCPUs (AMD EPYC).", "Together these used 9.6 vCPU-hours."]}}